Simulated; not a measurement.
{"formula": "Cs3Rb2Cl3F2", "space_group": "I4/mmm", "property": "effective masses", "method": {"name": "r²SCAN+rVV10 without spin–orbit coupling or phonons, as the bare bands' conductivity masses, averaged over each edge's carriers at 300 K", "program": "The DFT code and BoltzTraP2 26.3.1", "known_error": "We have no test on bands as narrow as its holes', whose masses depend strongly on the functional, and whose real carriers often hop as small polarons, while in our tests the electrons' masses of 12 semiconductors were 8% off HSE06's."}, "notes": ["A carrier's mass is the harmonic mean over directions.", "The distance to the next band is the least at one k-point, among the states within 0.1 eV of the edge.", "Spin–orbit coupling splits a degenerate valence top, and can make the holes' density-of-states mass lighter.", "Values are capped at 50 mₑ. A heavier mass is only rough, and the interpolation's noise can make it far too light.", "The remaining notes are on the crystal's structure and ground state.", "The gap of a halide in r²SCAN+rVV10 is typically 25 to 35% too narrow, by our tests."], "structure": {"cell": {"a": 5.037, "c": 27.771}, "sites": [["Cs", "2a", 0, 0, 0], ["Cs", "4e", 0, 0, 0.3787], ["Rb", "4d", 0, 0.5, 0.25], ["Cl", "2b", 0, 0, 0.5], ["Cl", "4e", 0, 0, 0.1332], ["F", "4e", 0, 0, 0.2802]], "relaxed_in": "r²SCAN+rVV10", "starting_structure": "a calculated one from the Alexandria database"}, "values": {"electron_mass_mₑ": 0.48, "electron_masses_by_direction_mₑ": {"in the ab plane": 0.44, "along c": 0.59}, "electron_density_of_states_mass_mₑ": 0.47, "effective_density_of_conduction_states_at_300_K_per_cm3": 8.1e+18, "conduction_bottom_at": "Γ", "distance_to_the_next_conduction_band_eV": 0.44, "hole_mass_mₑ": 3.9, "hole_masses_by_direction_mₑ": {"in the ab plane": 2.6, "along c": "over 50"}, "hole_density_of_states_mass_mₑ": 17, "effective_density_of_valence_states_at_300_K_per_cm3": 1.8e+21, "valence_top_at": "Γ", "distance_to_the_next_valence_band_eV": 0.0}, "ground_state": {"method": "r²SCAN+rVV10", "program": "dft", "energy_above_hull_meV_per_atom": 76, "magnetic_order": "none"}, "notes_on_the_results": {"notes": ["Holes, whose edge lies at Γ: 2.58 mₑ in the ab plane and 510 along c, with a harmonic mean of 3.86. Their density-of-states mass, with all bands and valleys, is 17.3 mₑ. Two bands meet at the edge, to within 5 meV."]}, "run_times": {"this_property": ["r²SCAN+rVV10 single point with band energies, 3 runs (10 atoms, 25 k-points): from 7 s (bands at 1 k-point) to 12 s (bands at 19 k-points) on 4 vCPUs (Intel Xeon), summing to 29 s.", "r²SCAN+rVV10 single point with band energies, 4 runs (10 atoms, 25 k-points): from 9 s (bands at 246 k-points) to 24 s (bands at 320 k-points) on 16 vCPUs (Intel Xeon), summing to 63 s.", "BoltzTraP2, band interpolation and Boltzmann transport (10 atoms, 10 bands, 383 irreducible k-points): 9 s on 4 vCPUs (Intel Xeon).", "Together these used 19 vCPU-minutes."]}}